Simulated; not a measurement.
{"formula": "Y3HfRu4", "space_group": "P4/mmm", "property": "Mössbauer parameters", "of": {"nucleus": "99Ru"}, "method": {"name": "r²SCAN", "program": "dft", "known_error": "In our tests its isomer shifts missed 11 measured ones by 0.06 mm/s on average, of a range of 1.9."}, "notes": ["The parameters are for atoms at rest. Velocities are for the γ ray of 89.4 keV. The coupling is eQVzz, for the excited level's tabulated quadrupole moment Q of +231 mb (Stone, IAEA, INDC(NDS)-0833, 2021). A site's number counts its element's sites in the structure's order.", "The isomer shift is against Ru metal, from the density at the nucleus by a straight line that is fitted to the measured shifts of 11 sites. Four of those are complex ions, which we calculated in salts of our own choice. We haven't compared this nucleus's calculated couplings with measured ones.", "Spin–orbit coupling is left out, which can move the gradients at and beside Hf. In our tests it moved some heavy elements' by next to nothing, and Bi's in Bi₂Se₃ by over half."], "values": {"sites": {"Ru1": {"isomer_shift_mm_per_s": -0.17, "quadrupole_coupling_mm_per_s": 0.13, "Vzz_1e21_V_per_m2": 1.65, "asymmetry": 0, "Vzz_axis": "along c"}, "Ru2": {"isomer_shift_mm_per_s": -0.17, "quadrupole_coupling_mm_per_s": 0.01, "Vzz_1e21_V_per_m2": 0.188, "asymmetry": 0, "Vzz_axis": "along c (towards a neighbouring Ru)"}}, "mean_isomer_shift_mm_per_s": -0.17}, "structure": {"cell": {"a": 3.332, "c": 13.523}, "sites": [["Y", "1a", 0, 0, 0], ["Y", "2g", 0, 0, 0.2534], ["Hf", "1b", 0, 0, 0.5], ["Ru", "2h", 0.5, 0.5, 0.1281], ["Ru", "2h", 0.5, 0.5, 0.3875]], "relaxed_in": "r²SCAN", "starting_structure": "a calculated one from the Alexandria database"}, "ground_state": {"method": "r²SCAN", "program": "dft", "energy_above_hull_meV_per_atom": 29, "magnetic_order": "none"}, "notes_on_the_results": {"notes": ["At Ru1, a coarser mesh of k-points changes the quadrupole coupling by 0.02 mm/s.", "By Löwdin's projections, Ru1's d orbitals hold 7.58 electrons, and dxy + dx²−y² − (dxz + dyz)/2 − dz² is 0.00, with z along the axis of Vzz; Ru2's d orbitals hold 7.50 electrons, and dxy + dx²−y² − (dxz + dyz)/2 − dz² is −0.01, with z along the axis of Vzz. These counts move charge from anions to cations, so they compare only between sites with like neighbours, and to about 0.03 electron. A positive imbalance makes Vzz more positive, but uneven p orbitals, which aren't counted, often outweigh it."]}, "run_times": {"this_property": ["r²SCAN single point with electric field gradients (8 atoms, 2,592 k-points): 16 s on 16 vCPUs (AMD EPYC).", "r²SCAN single point with electric field gradients (8 atoms, 1,200 k-points): 30 s on 4 vCPUs (AMD EPYC).", "r²SCAN single point (8 atoms, 576 k-points): 24 s on 4 vCPUs (AMD EPYC).", "Together these used 7.9 vCPU-minutes."]}}